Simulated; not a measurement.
{"series": "Loss of a proton from Bi(III) with 1 × catecholate, at a net charge of q", "what_changes": "the net charge q, by protons", "about": "These values are gathered from the members' own records, and the series may have further members that aren't given here. A pair of members is compared in the methods that have both. The methods disagree on it if two put it in opposite orders, each by more than any stated margin, and it's otherwise too close to tell if one is within that margin. Signs are counted likewise. A percentage is null where the mean size is within the margin. Agreement between methods doesn't show that they're right.", "quantities": [{"quantity": "pKa, with 12 outer waters", "methods_and_checks": ["Single points in def2-TZVPD and SMD water, with any CCSD(T) in a local approximation (DLPNO) and near its basis limit, on B3LYP-D4's structures and vibrations of the lowest forms that a learned potential proposed, at 25 °C. Any CCSD(T) has ωB97M-V's outer waters. All methods share their arrangements, which scatter by about 6 kJ/mol a solute, so small differences between members may be chance. Against 183 pKa values of complexes and oxoacids that were measured, or follow from measured constants, ωB97M-V's values with 12 outer waters were 1.6 powers of ten off on average (26% of their mean size), with a mean error of −0.3. The other methods' average misses were: PBE0-D3(BJ) 2.2, r²SCAN-D4 2.6, CCSD(T) 2.1 (on 81). Between like-charged cases that differ only in the ion or the ligand, the 1548 changes were off by 55% of their measured mean size, and 90% of the 1221 of a power of ten or more had the right sign. Within one oxidation state, the 563 changes were off by 80% of their measured mean size, and 85% of the 362 of a power of ten or more had the right sign. The check of ωB97M-V, whose marks were 2 powers of ten, 50% and 85%, was missed. "], "members": [{"member": "q = +2", "note": "[Bi(C₆H₅O₂)(H₂O)₇]²⁺ ⇌ [Bi(C₆H₄O₂)(H₂O)₃]⁺ + 4 H₂O + H⁺.", "ωB97M-V": -1.5, "PBE0-D3(BJ)": -5.9, "r²SCAN-D4": -4.6}, {"member": "q = +1", "note": "[Bi(C₆H₄O₂)(H₂O)₃]⁺ ⇌ [Bi(C₆H₄O₂)(OH)(H₂O)₂] + H⁺.", "ωB97M-V": 3.6, "PBE0-D3(BJ)": 2.7, "r²SCAN-D4": 2.2, "CCSD(T)": 3.3}], "agreement": {"margin": 0.5, "all methods": {"on_each_member's_sign": {"agree": 2, "disagree": 0}, "on_each_pair's_order": {"agree": 1, "disagree": 0}}, "PBE0-D3(BJ) against ωB97M-V": {"on_each_member's_sign": {"agree": 2, "disagree": 0}, "on_each_pair's_order": {"agree": 1, "disagree": 0}, "mean_difference": -2.65, "mean_absolute_difference_as_percent_of_the_mean_size": 103.9, "mean_absolute_difference_in_changes_between_members_as_percent_of_their_mean_size": 68.6}, "r²SCAN-D4 against ωB97M-V": {"on_each_member's_sign": {"agree": 2, "disagree": 0}, "on_each_pair's_order": {"agree": 1, "disagree": 0}, "mean_difference": -2.25, "mean_absolute_difference_as_percent_of_the_mean_size": 88.2, "mean_absolute_difference_in_changes_between_members_as_percent_of_their_mean_size": 33.3}}}, {"quantity": "pKa, with no outer waters", "methods_and_checks": ["Single points in def2-TZVPD and SMD water, with any CCSD(T) in a local approximation (DLPNO) and near its basis limit, on B3LYP-D4's structures and vibrations of the lowest forms that a learned potential proposed, at 25 °C. Each species' form was chosen by ωB97M-V, allowing for outer waters, and so needn't be its lowest without them, or in another method. Against 184 pKa values of complexes and oxoacids that were measured, or follow from measured constants, ωB97M-V's values with no outer waters were 3.7 powers of ten off on average (61% of their mean size), with a mean error of −1.6. The other methods' average misses were: PBE0-D3(BJ) 3.7, r²SCAN-D4 3.6, LC-ωPBE-D3(BJ) 3.8, CCSD(T) 4.3 (on 98). Between like-charged cases that differ only in the ion or the ligand, the 1583 changes were off by 91% of their measured mean size, and 87% of the 1256 of a power of ten or more had the right sign. Within one oxidation state, the 564 changes were off by 118% of their measured mean size, and 85% of the 363 of a power of ten or more had the right sign. The check of ωB97M-V, whose marks were 2 powers of ten, 50% and 85%, was missed. "], "members": [{"member": "q = +2", "note": "[Bi(C₆H₅O₂)(H₂O)₆]²⁺ ⇌ [Bi(C₆H₄O₂)(H₂O)₃]⁺ + 3 H₂O + H⁺.", "ωB97M-V": -9.0, "PBE0-D3(BJ)": -7.0, "r²SCAN-D4": -7.4, "LC-ωPBE-D3(BJ)": -8.0}, {"member": "q = +1", "note": "[Bi(C₆H₄O₂)(H₂O)₃]⁺ ⇌ [Bi(C₆H₄O₂)(OH)(H₂O)₂] + H⁺.", "ωB97M-V": 1.2, "PBE0-D3(BJ)": 3.8, "r²SCAN-D4": 2.2, "LC-ωPBE-D3(BJ)": 4.0, "CCSD(T)": 2.6}], "agreement": {"margin": 0.5, "all methods": {"on_each_member's_sign": {"agree": 2, "disagree": 0}, "on_each_pair's_order": {"agree": 1, "disagree": 0}}, "PBE0-D3(BJ) against ωB97M-V": {"on_each_member's_sign": {"agree": 2, "disagree": 0}, "on_each_pair's_order": {"agree": 1, "disagree": 0}, "mean_difference": 2.3, "mean_absolute_difference_as_percent_of_the_mean_size": 45.1, "mean_absolute_difference_in_changes_between_members_as_percent_of_their_mean_size": 5.9}, "r²SCAN-D4 against ωB97M-V": {"on_each_member's_sign": {"agree": 2, "disagree": 0}, "on_each_pair's_order": {"agree": 1, "disagree": 0}, "mean_difference": 1.3, "mean_absolute_difference_as_percent_of_the_mean_size": 25.5, "mean_absolute_difference_in_changes_between_members_as_percent_of_their_mean_size": 5.9}, "LC-ωPBE-D3(BJ) against ωB97M-V": {"on_each_member's_sign": {"agree": 2, "disagree": 0}, "on_each_pair's_order": {"agree": 1, "disagree": 0}, "mean_difference": 1.9, "mean_absolute_difference_as_percent_of_the_mean_size": 37.3, "mean_absolute_difference_in_changes_between_members_as_percent_of_their_mean_size": 17.6}}}]}